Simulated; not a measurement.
{"material": "amorphous Sn₀.₆Si₀.₄O₂ on GaN", "family": "amorphous insulators on GaN and silicon carbide", "design": {"channel": "GaN", "host": "Sn", "guest": "Si", "share": 0.4, "nitrogen": 0}, "what": "one periodic stack of amorphous Sn₀.₆Si₀.₄O₂ and GaN(0001), with two interfaces", "formula": "Ga120Sn24H18N120O89Si16", "method": "Quenched from the melt with the learned potential PET-MAD, and partly relaxed in r²SCAN with the channel's inner planes held. The barriers use this stack's line-up, HSE06 edges for the channel, and dielectric-dependent PBE0 edges for the vibrating glass. The channel is two mirrored halves, whose backs are capped with hydrogen and face each other across a gap.", "check_against_measurements": {"summary": "Barriers for holes were compared with 18 photoemission values from three groups, mostly of simple oxides on GaN. A change of insulator within one group's values was 0.63 eV off, against 1.03 eV for predicting no change, but among the metal oxides alone it was hardly better than predicting no change. Barriers for electrons failed the same check (1.6 eV off, no better than no change), and oxynitrides, the interface's own dipole and the other properties are unchecked.", "properties": {"barrier for holes": {"bar": "missed, with an error in a change of 0.63 eV, where 0.5 was allowed and predicting no change gives 1.03", "least_change_taken_as_resolved": "0.65 eV"}}, "failed": {"barrier for electrons": "an error in a change of 1.63 eV, against a bar of 0.50 and 1.60 for predicting no change"}}, "known_limit": "Against 12 measured cases on GaN and SiC, ten of this method's conduction edges were within about 0.8 eV, as often high as low. MgO's was about 3 eV too low, and that of an oxide of Al and Ti 1.5 eV too high. So a change in the barrier for electrons between insulators was no better than predicting none.", "caveats": ["By our own rule, a cell is partly crystallised if its cations' strongest Bragg peak is over half a perfect crystal's. Glassy ones have 0.15 to 0.4 of it, and some lie between.", "The hybrid's gaps of these glasses can miss those of real films by about 2 eV either way. Silica's is 9.9 eV against a measured 8.9 (Afanas'ev and Stesmans, 2000), and MgO's barriers on GaN are 2.3 eV for holes and 0.1 for electrons, against a measured 1.2 and 2.8 (Supardan and colleagues, 2019)."], "quench_ps": 13.8, "partly_crystallised": false, "strongest_bragg_peak_of_the_cations": 0.218, "barriers_ev": {"electrons": -0.097, "holes": 1.73}, "r2scan_gap_at_one_k_point_ev": 1.564, "largest_force_left_ev_angstrom": 0.115, "structure_from_learned_potential": {"lattice_angstrom": [[9.567, 5.524, 0.0], [-9.567, 5.524, 0.0], [0.0, 0.0, 50.103]], "sites_fractional": [["Ga", 0.0056, 0.5048, 0.5614], ["Ga", 0.1675, 0.8367, 0.5607], ["Ga", 0.0058, 0.0084, 0.5611], ["Ga", 0.17, 0.3396, 0.5585], ["Ga", 0.3366, 0.6716, 0.5614], ["Ga", 0.3346, 0.1722, 0.5579], ["Ga", 0.5043, 0.5072, 0.5596], ["Ga", 0.6699, 0.8387, 0.5586], ["Ga", 0.5, 0.0066, 0.5586], ["Ga", 0.6679, 0.3367, 0.5607], ["Ga", 0.8375, 0.6711, 0.5594], ["Ga", 0.8366, 0.1707, 0.5601], ["N", 0.1709, 0.6701, 0.5475], ["N", 0.3327, 0.004, 0.5468], ["N", 0.1693, 0.1731, 0.546], ["N", 0.3374, 0.5067, 0.5472], ["N", 0.4996, 0.8375, 0.5473], ["N", 0.5033, 0.3391, 0.547], ["N", 0.6722, 0.6727, 0.5465], ["N", 0.8381, 0.0046, 0.5472], ["N", 0.6695, 0.1725, 0.5469], ["N", 0.8369, 0.5015, 0.5479], ["N", 0.0013, 0.8395, 0.5475], ["N", 0.0024, 0.3384, 0.5475], ["Ga", 0.1674, 0.667, 0.5087], ["Ga", 0.3327, 0.9999, 0.508], ["Ga", 0.1664, 0.167, 0.5077], ["Ga", 0.3341, 0.5013, 0.5083], ["Ga", 0.4991, 0.8332, 0.5083], ["Ga", 0.5008, 0.3344, 0.5081], ["Ga", 0.6678, 0.6675, 0.5079], ["Ga", 0.8346, 0.0008, 0.5084], ["Ga", 0.6674, 0.1679, 0.5082], ["Ga", 0.834, 0.4997, 0.5087], ["Ga", 0.0002, 0.8345, 0.5086], ["Ga", 1.0, 0.3342, 0.5084], ["N", 0.0, 0.5, 0.4954], ["N", 0.1667, 0.8333, 0.4954], ["N", 0.0, 0.0, 0.4954], ["N", 0.1667, 0.3333, 0.4954], ["N", 0.3333, 0.6667, 0.4954], ["N", 0.3333, 0.1667, 0.4954], ["N", 0.5, 0.5, 0.4954], ["N", 0.6667, 0.8333, 0.4954], ["N", 0.5, 0.0, 0.4954], ["N", 0.6667, 0.3333, 0.4954], ["N", 0.8333, 0.6667, 0.4954], ["N", 0.8333, 0.1667, 0.4954], ["Ga", 0.0, 0.5, 0.4563], ["Ga", 0.1667, 0.8333, 0.4563], ["Ga", 0.0, 0.0, 0.4563], ["Ga", 0.1667, 0.3333, 0.4563], ["Ga", 0.3333, 0.6667, 0.4563], ["Ga", 0.3333, 0.1667, 0.4563], ["Ga", 0.5, 0.5, 0.4563], ["Ga", 0.6667, 0.8333, 0.4563], ["Ga", 0.5, 0.0, 0.4563], ["Ga", 0.6667, 0.3333, 0.4563], ["Ga", 0.8333, 0.6667, 0.4563], ["Ga", 0.8333, 0.1667, 0.4563], ["N", 0.1667, 0.6667, 0.4435], ["N", 0.3333, 1.0, 0.4435], ["N", 0.1667, 0.1667, 0.4435], ["N", 0.3333, 0.5, 0.4435], ["N", 0.5, 0.8333, 0.4435], ["N", 0.5, 0.3333, 0.4435], ["N", 0.6667, 0.6667, 0.4435], ["N", 0.8333, 1.0, 0.4435], ["N", 0.6667, 0.1667, 0.4435], ["N", 0.8333, 0.5, 0.4435], ["N", 0.0, 0.8333, 0.4435], ["N", 1.0, 0.3333, 0.4435], ["Ga", 0.1667, 0.6667, 0.4045], ["Ga", 0.3333, 1.0, 0.4045], ["Ga", 0.1667, 0.1667, 0.4045], ["Ga", 0.3333, 0.5, 0.4045], ["Ga", 0.5, 0.8333, 0.4045], ["Ga", 0.5, 0.3333, 0.4045], ["Ga", 0.6667, 0.6667, 0.4045], ["Ga", 0.8333, 1.0, 0.4045], ["Ga", 0.6667, 0.1667, 0.4045], ["Ga", 0.8333, 0.5, 0.4045], ["Ga", 0.0, 0.8333, 0.4045], ["Ga", 1.0, 0.3333, 0.4045], ["N", 0.0, 0.5, 0.3917], ["N", 0.1667, 0.8333, 0.3917], ["N", 0.0, 0.0, 0.3917], ["N", 0.1667, 0.3333, 0.3917], ["N", 0.3333, 0.6667, 0.3917], ["N", 0.3333, 0.1667, 0.3917], ["N", 0.5, 0.5, 0.3917], ["N", 0.6667, 0.8333, 0.3917], ["N", 0.5, 0.0, 0.3917], ["N", 0.6667, 0.3333, 0.3917], ["N", 0.8333, 0.6667, 0.3917], ["N", 0.8333, 0.1667, 0.3917], ["Ga", 0.0, 0.5, 0.3526], ["Ga", 0.1667, 0.8333, 0.3526], ["Ga", 0.0, 0.0, 0.3526], ["Ga", 0.1667, 0.3333, 0.3526], ["Ga", 0.3333, 0.6667, 0.3526], ["Ga", 0.3333, 0.1667, 0.3526], ["Ga", 0.5, 0.5, 0.3526], ["Ga", 0.6667, 0.8333, 0.3526], ["Ga", 0.5, 0.0, 0.3526], ["Ga", 0.6667, 0.3333, 0.3526], ["Ga", 0.8333, 0.6667, 0.3526], ["Ga", 0.8333, 0.1667, 0.3526], ["N", 0.1667, 0.6667, 0.3399], ["N", 0.3333, 1.0, 0.3399], ["N", 0.1667, 0.1667, 0.3399], ["N", 0.3333, 0.5, 0.3399], ["N", 0.5, 0.8333, 0.3399], ["N", 0.5, 0.3333, 0.3399], ["N", 0.6667, 0.6667, 0.3399], ["N", 0.8333, 1.0, 0.3399], ["N", 0.6667, 0.1667, 0.3399], ["N", 0.8333, 0.5, 0.3399], ["N", 0.0, 0.8333, 0.3399], ["N", 1.0, 0.3333, 0.3399], ["H", 0.3333, 1.0, 0.3195], ["H", 0.1667, 0.1667, 0.3195], ["H", 0.3333, 0.5, 0.3195], ["H", 0.5, 0.8333, 0.3195], ["H", 0.6667, 0.6667, 0.3195], ["H", 0.6667, 0.1667, 0.3195], ["H", 0.8333, 0.5, 0.3195], ["H", 0.0, 0.8333, 0.3195], ["H", 1.0, 0.3333, 0.3195], ["Ga", 0.9967, 0.4909, 0.9994], ["Ga", 0.1629, 0.8302, 0.9999], ["Ga", 0.9948, 0.9961, 0.9979], ["Ga", 0.1663, 0.3339, 0.0015], ["Ga", 0.334, 0.666, 1.0], ["Ga", 0.3314, 0.1626, 0.0005], ["Ga", 0.5006, 0.502, 0.9986], ["Ga", 0.6666, 0.8324, 0.0003], ["Ga", 0.4969, 0.996, 0.9979], ["Ga", 0.6603, 0.3285, 0.0003], ["Ga", 0.8326, 0.6595, 0.0003], ["Ga", 0.8276, 0.163, 0.0026], ["N", 0.1621, 0.6619, 0.0117], ["N", 0.3297, 0.9952, 0.0129], ["N", 0.1627, 0.1623, 0.0117], ["N", 0.3355, 0.501, 0.0131], ["N", 0.4998, 0.8325, 0.0128], ["N", 0.4954, 0.333, 0.0128], ["N", 0.668, 0.6646, 0.0124], ["N", 0.8336, 0.9975, 0.0135], ["N", 0.6581, 0.1628, 0.0133], ["N", 0.8317, 0.4927, 0.0129], ["N", 0.9967, 0.8316, 0.0123], ["N", 0.9979, 0.33, 0.0141], ["Ga", 0.166, 0.6659, 0.0512], ["Ga", 0.3336, 0.9994, 0.0515], ["Ga", 0.1657, 0.1654, 0.0512], ["Ga", 0.3346, 0.5007, 0.0517], ["Ga", 0.5003, 0.834, 0.0514], ["Ga", 0.4996, 0.3339, 0.0515], ["Ga", 0.6666, 0.6662, 0.0514], ["Ga", 0.8339, 0.9993, 0.0519], ["Ga", 0.6646, 0.1659, 0.0518], ["Ga", 0.8333, 0.4987, 0.0516], ["Ga", 0.9997, 0.8337, 0.0513], ["Ga", 0.9998, 0.3334, 0.0523], ["N", 0.0, 0.5, 0.0646], ["N", 0.1667, 0.8333, 0.0646], ["N", 0.0, 0.0, 0.0646], ["N", 0.1667, 0.3333, 0.0646], ["N", 0.3333, 0.6667, 0.0646], ["N", 0.3333, 0.1667, 0.0646], ["N", 0.5, 0.5, 0.0646], ["N", 0.6667, 0.8333, 0.0646], ["N", 0.5, 0.0, 0.0646], ["N", 0.6667, 0.3333, 0.0646], ["N", 0.8333, 0.6667, 0.0646], ["N", 0.8333, 0.1667, 0.0646], ["Ga", 0.0, 0.5, 0.1037], ["Ga", 0.1667, 0.8333, 0.1037], ["Ga", 0.0, 0.0, 0.1037], ["Ga", 0.1667, 0.3333, 0.1037], ["Ga", 0.3333, 0.6667, 0.1037], ["Ga", 0.3333, 0.1667, 0.1037], ["Ga", 0.5, 0.5, 0.1037], ["Ga", 0.6667, 0.8333, 0.1037], ["Ga", 0.5, 0.0, 0.1037], ["Ga", 0.6667, 0.3333, 0.1037], ["Ga", 0.8333, 0.6667, 0.1037], ["Ga", 0.8333, 0.1667, 0.1037], ["N", 0.1667, 0.6667, 0.1164], ["N", 0.3333, 1.0, 0.1164], ["N", 0.1667, 0.1667, 0.1164], ["N", 0.3333, 0.5, 0.1164], ["N", 0.5, 0.8333, 0.1164], ["N", 0.5, 0.3333, 0.1164], ["N", 0.6667, 0.6667, 0.1164], ["N", 0.8333, 1.0, 0.1164], ["N", 0.6667, 0.1667, 0.1164], ["N", 0.8333, 0.5, 0.1164], ["N", 0.0, 0.8333, 0.1164], ["N", 1.0, 0.3333, 0.1164], ["Ga", 0.1667, 0.6667, 0.1555], ["Ga", 0.3333, 1.0, 0.1555], ["Ga", 0.1667, 0.1667, 0.1555], ["Ga", 0.3333, 0.5, 0.1555], ["Ga", 0.5, 0.8333, 0.1555], ["Ga", 0.5, 0.3333, 0.1555], ["Ga", 0.6667, 0.6667, 0.1555], ["Ga", 0.8333, 1.0, 0.1555], ["Ga", 0.6667, 0.1667, 0.1555], ["Ga", 0.8333, 0.5, 0.1555], ["Ga", 0.0, 0.8333, 0.1555], ["Ga", 1.0, 0.3333, 0.1555], ["N", 0.0, 0.5, 0.1683], ["N", 0.1667, 0.8333, 0.1683], ["N", 0.0, 0.0, 0.1683], ["N", 0.1667, 0.3333, 0.1683], ["N", 0.3333, 0.6667, 0.1683], ["N", 0.3333, 0.1667, 0.1683], ["N", 0.5, 0.5, 0.1683], ["N", 0.6667, 0.8333, 0.1683], ["N", 0.5, 0.0, 0.1683], ["N", 0.6667, 0.3333, 0.1683], ["N", 0.8333, 0.6667, 0.1683], ["N", 0.8333, 0.1667, 0.1683], ["Ga", 0.0, 0.5, 0.2073], ["Ga", 0.1667, 0.8333, 0.2073], ["Ga", 0.0, 0.0, 0.2073], ["Ga", 0.1667, 0.3333, 0.2073], ["Ga", 0.3333, 0.6667, 0.2073], ["Ga", 0.3333, 0.1667, 0.2073], ["Ga", 0.5, 0.5, 0.2073], ["Ga", 0.6667, 0.8333, 0.2073], ["Ga", 0.5, 0.0, 0.2073], ["Ga", 0.6667, 0.3333, 0.2073], ["Ga", 0.8333, 0.6667, 0.2073], ["Ga", 0.8333, 0.1667, 0.2073], ["N", 0.1667, 0.6667, 0.2201], ["N", 0.3333, 1.0, 0.2201], ["N", 0.1667, 0.1667, 0.2201], ["N", 0.3333, 0.5, 0.2201], ["N", 0.5, 0.8333, 0.2201], ["N", 0.5, 0.3333, 0.2201], ["N", 0.6667, 0.6667, 0.2201], ["N", 0.8333, 1.0, 0.2201], ["N", 0.6667, 0.1667, 0.2201], ["N", 0.8333, 0.5, 0.2201], ["N", 0.0, 0.8333, 0.2201], ["N", 1.0, 0.3333, 0.2201], ["H", 0.3333, 1.0, 0.2405], ["H", 0.1667, 0.1667, 0.2405], ["H", 0.3333, 0.5, 0.2405], ["H", 0.5, 0.8333, 0.2405], ["H", 0.6667, 0.6667, 0.2405], ["H", 0.6667, 0.1667, 0.2405], ["H", 0.8333, 0.5, 0.2405], ["H", 0.0, 0.8333, 0.2405], ["H", 1.0, 0.3333, 0.2405], ["Si", 0.0735, 0.3848, 0.9453], ["Si", 0.5311, 0.7718, 0.7551], ["O", 0.3945, 0.8582, 0.682], ["O", 0.4928, 0.3516, 0.6379], ["O", 0.3459, 0.3242, 0.8634], ["O", 0.1617, 0.6777, 0.6431], ["O", 0.2921, 0.7773, 0.9172], ["O", 0.9923, 0.234, 0.6989], ["O", 0.4656, 0.1514, 0.9165], ["O", 0.3157, 0.2229, 0.7848], ["Sn", 0.6106, 0.6889, 0.8159], ["Sn", 0.6486, 0.752, 0.9304], ["O", 0.284, 0.8415, 0.8393], ["Sn", 0.234, 0.1484, 0.8918], ["O", 0.2815, 0.8198, 0.736], ["O", 0.5427, 0.9219, 0.7474], ["Sn", 0.8189, 0.4683, 0.9405], ["O", 0.9804, 0.4493, 0.9612], ["O", 0.0601, 0.3861, 0.6499], ["O", 0.6257, 0.4162, 0.9141], ["O", 0.3238, 0.1858, 0.5953], ["Si", 0.9798, 0.6432, 0.7625], ["O", 0.3109, 0.2984, 0.9183], ["O", 0.7948, 0.6853, 0.8137], ["O", 0.7379, 0.028, 0.6883], ["O", 0.5483, 0.1621, 0.698], ["O", 0.1963, 0.5702, 0.7076], ["Sn", 0.6729, 0.0287, 0.6147], ["O", 0.0374, 0.743, 0.7889], ["O", 0.5143, 0.5171, 0.9616], ["O", 0.3388, 0.6817, 0.9642], ["Sn", 0.6714, 0.5181, 0.6198], ["O", 0.8342, 0.1724, 0.5962], ["O", 0.905, 0.0082, 0.7264], ["O", 0.5376, 0.485, 0.8115], ["O", 0.8747, 0.7158, 0.6846], ["O", 0.3456, 0.6543, 0.5995], ["Si", 0.9598, 0.813, 0.8046], ["O", 0.6613, 0.6628, 0.6411], ["O", 0.6499, 0.7439, 0.7422], ["O", 0.0589, 0.889, 0.8297], ["O", 0.6495, 0.3534, 0.9639], ["Sn", 0.8536, 0.0635, 0.9417], ["O", 0.0449, 0.8446, 0.6446], ["O", 0.7393, 0.3567, 0.8294], ["O", 0.9194, 0.903, 0.7843], ["O", 0.5678, 0.8788, 0.6412], ["Sn", 0.4578, 0.8857, 0.8217], ["O", 0.4751, 0.9811, 0.9619], ["O", 0.142, 0.5148, 0.8687], ["Si", 0.8931, 0.0654, 0.697], ["O", 0.1774, 0.5188, 0.9248], ["O", 0.8426, 0.6483, 0.5963], ["O", 0.5339, 0.5439, 0.5954], ["Sn", 0.9877, 0.8149, 0.9391], ["O", 0.805, 0.7278, 0.9195], ["O", 0.3625, 0.3417, 0.6823], ["O", 0.6408, 0.1522, 0.6416], ["O", 0.8355, 0.542, 0.6441], ["Sn", 0.6991, 0.4451, 0.8], ["Si", 0.6199, 0.2673, 0.904], ["Si", 0.3576, 0.3612, 0.651], ["O", 0.4321, 0.3109, 0.737], ["O", 0.6552, 0.8533, 0.5949], ["Si", 0.2327, 0.6543, 0.7357], ["O", 0.357, 0.5059, 0.6409], ["O", 0.8702, 0.6449, 0.9646], ["O", 0.5824, 0.2936, 0.7762], ["Sn", 0.1789, 0.3603, 0.8629], ["O", 0.1702, 0.3647, 0.9661], ["O", 0.455, 0.6603, 0.9181], ["Sn", 0.572, 0.0293, 0.6754], ["O", 0.6877, 0.853, 0.9644], ["O", 0.6042, 0.0732, 0.8321], ["O", 0.9731, 0.9795, 0.9595], ["O", 0.8055, 0.1607, 0.9674], ["O", 0.0756, 0.7527, 0.8712], ["O", 0.3751, 0.8815, 0.787], ["O", 0.2176, 0.2272, 0.6384], ["Sn", 0.4837, 0.1733, 0.6199], ["Si", 0.171, 0.8799, 0.851], ["O", 0.076, 0.1732, 0.879], ["O", 0.3583, 0.048, 0.6467], ["Sn", 0.498, 0.3053, 0.7015], ["Si", 0.402, 0.9314, 0.7562], ["Sn", 0.2424, 0.8653, 0.6635], ["O", 0.6391, 0.34, 0.598], ["O", 0.1601, 0.8314, 0.5961], ["Si", 0.4284, 0.2248, 0.7638], ["O", 0.6103, 0.2323, 0.8729], ["O", 0.3481, 0.163, 0.9636], ["Si", 0.3279, 0.6654, 0.9331], ["O", 0.3695, 0.6499, 0.7484], ["O", 0.1819, 0.3363, 0.596], ["Sn", 0.3504, 0.2958, 0.8222], ["O", 0.9419, 0.7288, 0.7403], ["O", 0.5221, 0.7624, 0.8394], ["O", 0.5628, 0.7804, 0.7875], ["O", 0.2084, 0.3575, 0.8238], ["Sn", 0.0417, 0.4211, 0.6874], ["O", 0.1399, 0.9119, 0.6905], ["O", 0.9801, 0.6279, 0.9201], ["O", 0.7679, 0.3002, 0.9168], ["Sn", 0.4683, 0.342, 0.9424], ["Sn", 0.8557, 0.8436, 0.7469], ["Sn", 0.5271, 0.6962, 0.622], ["Si", 0.8206, 0.5524, 0.6778], ["Sn", 0.0142, 0.6868, 0.6188], ["O", 0.0455, 0.0566, 0.5967], ["Sn", 0.3311, 0.9901, 0.9414], ["O", 0.4659, 0.2083, 0.8281], ["O", 0.6615, 0.4691, 0.6869], ["O", 0.0855, 0.5898, 0.7525], ["Sn", 0.1223, 0.6393, 0.8942], ["O", 0.9469, 0.9855, 0.676], ["O", 0.9915, 0.251, 0.9265], ["Si", 0.6023, 0.2143, 0.8408], ["O", 0.7372, 0.9419, 0.9135], ["O", 0.5097, 0.0353, 0.5953], ["O", 0.0333, 0.523, 0.5987], ["O", 0.8367, 0.5086, 0.7717], ["Si", 0.995, 0.8689, 0.6745], ["O", 0.1567, 0.8494, 0.9628], ["O", 0.2524, 0.0327, 0.8643], ["O", 0.9103, 0.4894, 0.6911], ["Si", 0.1827, 0.1926, 0.6072], ["O", 0.1657, 0.9713, 0.9182], ["O", 0.397, 0.0725, 0.7529], ["Sn", 0.1818, 0.5107, 0.6224]]}, "structure_after_r2scan": {"lattice_angstrom": [[9.567, 5.524, 0.0], [-9.567, 5.524, 0.0], [0.0, 0.0, 50.103]], "sites_fractional": [["Ga", 0.0046, 0.5021, 0.5612], ["Ga", 0.1665, 0.8341, 0.5607], ["Ga", 0.0045, 0.0058, 0.561], ["Ga", 0.1694, 0.337, 0.5585], ["Ga", 0.3356, 0.6691, 0.5615], ["Ga", 0.3338, 0.1699, 0.5579], ["Ga", 0.5033, 0.5046, 0.5596], ["Ga", 0.669, 0.8361, 0.5587], ["Ga", 0.4989, 0.004, 0.5584], ["Ga", 0.667, 0.3343, 0.5608], ["Ga", 0.8365, 0.6685, 0.5595], ["Ga", 0.8353, 0.1681, 0.5603], ["N", 0.1702, 0.6677, 0.5476], ["N", 0.3317, 0.0018, 0.5469], ["N", 0.1687, 0.171, 0.5461], ["N", 0.3365, 0.5045, 0.5473], ["N", 0.4988, 0.8353, 0.5474], ["N", 0.5026, 0.3371, 0.547], ["N", 0.6712, 0.6704, 0.5467], ["N", 0.8371, 0.0024, 0.5473], ["N", 0.6687, 0.1704, 0.547], ["N", 0.8361, 0.4992, 0.548], ["N", 0.0006, 0.8373, 0.5476], ["N", 0.0016, 0.3357, 0.5477], ["Ga", 0.1674, 0.6667, 0.5087], ["Ga", 0.3326, 0.9996, 0.508], ["Ga", 0.1664, 0.1669, 0.5076], ["Ga", 0.3339, 0.5011, 0.5082], ["Ga", 0.499, 0.8329, 0.5082], ["Ga", 0.5008, 0.3342, 0.5081], ["Ga", 0.6677, 0.6674, 0.508], ["Ga", 0.8345, 0.0006, 0.5084], ["Ga", 0.6674, 0.1678, 0.5082], ["Ga", 0.8338, 0.4995, 0.5086], ["Ga", 0.0001, 0.8343, 0.5086], ["Ga", 0.9999, 0.3339, 0.5084], ["N", 0.0, 0.5, 0.4954], ["N", 0.1667, 0.8333, 0.4954], ["N", 0.0, 0.0, 0.4954], ["N", 0.1667, 0.3333, 0.4954], ["N", 0.3333, 0.6667, 0.4954], ["N", 0.3333, 0.1667, 0.4954], ["N", 0.5, 0.5, 0.4954], ["N", 0.6667, 0.8333, 0.4954], ["N", 0.5, 0.0, 0.4954], ["N", 0.6667, 0.3333, 0.4954], ["N", 0.8333, 0.6667, 0.4954], ["N", 0.8333, 0.1667, 0.4954], ["Ga", 0.0, 0.5, 0.4563], ["Ga", 0.1667, 0.8333, 0.4563], ["Ga", 0.0, 0.0, 0.4563], ["Ga", 0.1667, 0.3333, 0.4563], ["Ga", 0.3333, 0.6667, 0.4563], ["Ga", 0.3333, 0.1667, 0.4563], ["Ga", 0.5, 0.5, 0.4563], ["Ga", 0.6667, 0.8333, 0.4563], ["Ga", 0.5, 0.0, 0.4563], ["Ga", 0.6667, 0.3333, 0.4563], ["Ga", 0.8333, 0.6667, 0.4563], ["Ga", 0.8333, 0.1667, 0.4563], ["N", 0.1667, 0.6667, 0.4435], ["N", 0.3333, 1.0, 0.4435], ["N", 0.1667, 0.1667, 0.4435], ["N", 0.3333, 0.5, 0.4435], ["N", 0.5, 0.8333, 0.4435], ["N", 0.5, 0.3333, 0.4435], ["N", 0.6667, 0.6667, 0.4435], ["N", 0.8333, 1.0, 0.4435], ["N", 0.6667, 0.1667, 0.4435], ["N", 0.8333, 0.5, 0.4435], ["N", 0.0, 0.8333, 0.4435], ["N", 1.0, 0.3333, 0.4435], ["Ga", 0.1667, 0.6667, 0.4045], ["Ga", 0.3333, 1.0, 0.4045], ["Ga", 0.1667, 0.1667, 0.4045], ["Ga", 0.3333, 0.5, 0.4045], ["Ga", 0.5, 0.8333, 0.4045], ["Ga", 0.5, 0.3333, 0.4045], ["Ga", 0.6667, 0.6667, 0.4045], ["Ga", 0.8333, 1.0, 0.4045], ["Ga", 0.6667, 0.1667, 0.4045], ["Ga", 0.8333, 0.5, 0.4045], ["Ga", 0.0, 0.8333, 0.4045], ["Ga", 1.0, 0.3333, 0.4045], ["N", 0.0, 0.5, 0.3917], ["N", 0.1667, 0.8333, 0.3917], ["N", 0.0, 0.0, 0.3917], ["N", 0.1667, 0.3333, 0.3917], ["N", 0.3333, 0.6667, 0.3917], ["N", 0.3333, 0.1667, 0.3917], ["N", 0.5, 0.5, 0.3917], ["N", 0.6667, 0.8333, 0.3917], ["N", 0.5, 0.0, 0.3917], ["N", 0.6667, 0.3333, 0.3917], ["N", 0.8333, 0.6667, 0.3917], ["N", 0.8333, 0.1667, 0.3917], ["Ga", 0.0, 0.5, 0.3526], ["Ga", 0.1667, 0.8333, 0.3526], ["Ga", 0.0, 0.0, 0.3526], ["Ga", 0.1667, 0.3333, 0.3526], ["Ga", 0.3333, 0.6667, 0.3526], ["Ga", 0.3333, 0.1667, 0.3526], ["Ga", 0.5, 0.5, 0.3526], ["Ga", 0.6667, 0.8333, 0.3526], ["Ga", 0.5, 0.0, 0.3526], ["Ga", 0.6667, 0.3333, 0.3526], ["Ga", 0.8333, 0.6667, 0.3526], ["Ga", 0.8333, 0.1667, 0.3526], ["N", 0.1667, 0.6667, 0.3399], ["N", 0.3333, 1.0, 0.3399], ["N", 0.1667, 0.1667, 0.3399], ["N", 0.3333, 0.5, 0.3399], ["N", 0.5, 0.8333, 0.3399], ["N", 0.5, 0.3333, 0.3399], ["N", 0.6667, 0.6667, 0.3399], ["N", 0.8333, 1.0, 0.3399], ["N", 0.6667, 0.1667, 0.3399], ["N", 0.8333, 0.5, 0.3399], ["N", 0.0, 0.8333, 0.3399], ["N", 1.0, 0.3333, 0.3399], ["H", 0.3333, 1.0, 0.3195], ["H", 0.1667, 0.1667, 0.3195], ["H", 0.3333, 0.5, 0.3195], ["H", 0.5, 0.8333, 0.3195], ["H", 0.6667, 0.6667, 0.3195], ["H", 0.6667, 0.1667, 0.3195], ["H", 0.8333, 0.5, 0.3195], ["H", 0.0, 0.8333, 0.3195], ["H", 1.0, 0.3333, 0.3195], ["Ga", 0.9975, 0.4912, 0.9997], ["Ga", 0.1632, 0.8304, 0.9999], ["Ga", 0.9955, 0.9968, 0.9981], ["Ga", 0.1669, 0.3347, 0.0018], ["Ga", 0.3346, 0.6662, 0.0002], ["Ga", 0.3319, 0.1624, 0.0007], ["Ga", 0.4996, 0.5003, 0.9988], ["Ga", 0.6666, 0.8316, 0.0001], ["Ga", 0.4968, 0.9957, 0.9981], ["Ga", 0.6609, 0.3288, 0.0006], ["Ga", 0.8324, 0.6599, 0.0], ["Ga", 0.8278, 0.1627, 0.0026], ["N", 0.1628, 0.6623, 0.0116], ["N", 0.3298, 0.9951, 0.0129], ["N", 0.1634, 0.1629, 0.0117], ["N", 0.3358, 0.5013, 0.0133], ["N", 0.5007, 0.8327, 0.0127], ["N", 0.4958, 0.3323, 0.0129], ["N", 0.6677, 0.664, 0.0122], ["N", 0.8337, 0.997, 0.0133], ["N", 0.6586, 0.1627, 0.0132], ["N", 0.8328, 0.4939, 0.0127], ["N", 0.9968, 0.8317, 0.0121], ["N", 0.998, 0.3301, 0.0141], ["Ga", 0.1661, 0.666, 0.0513], ["Ga", 0.3336, 0.9994, 0.0516], ["Ga", 0.1658, 0.1655, 0.0513], ["Ga", 0.3346, 0.5008, 0.0518], ["Ga", 0.5005, 0.8341, 0.0514], ["Ga", 0.4994, 0.3337, 0.0516], ["Ga", 0.6666, 0.6663, 0.0513], ["Ga", 0.8338, 0.9992, 0.0519], ["Ga", 0.6645, 0.1658, 0.0518], ["Ga", 0.8335, 0.499, 0.0517], ["Ga", 0.9996, 0.8337, 0.0513], ["Ga", 0.9998, 0.3334, 0.0524], ["N", 0.0, 0.5, 0.0646], ["N", 0.1667, 0.8333, 0.0646], ["N", 0.0, 0.0, 0.0646], ["N", 0.1667, 0.3333, 0.0646], ["N", 0.3333, 0.6667, 0.0646], ["N", 0.3333, 0.1667, 0.0646], ["N", 0.5, 0.5, 0.0646], ["N", 0.6667, 0.8333, 0.0646], ["N", 0.5, 0.0, 0.0646], ["N", 0.6667, 0.3333, 0.0646], ["N", 0.8333, 0.6667, 0.0646], ["N", 0.8333, 0.1667, 0.0646], ["Ga", 0.0, 0.5, 0.1037], ["Ga", 0.1667, 0.8333, 0.1037], ["Ga", 0.0, 0.0, 0.1037], ["Ga", 0.1667, 0.3333, 0.1037], ["Ga", 0.3333, 0.6667, 0.1037], ["Ga", 0.3333, 0.1667, 0.1037], ["Ga", 0.5, 0.5, 0.1037], ["Ga", 0.6667, 0.8333, 0.1037], ["Ga", 0.5, 0.0, 0.1037], ["Ga", 0.6667, 0.3333, 0.1037], ["Ga", 0.8333, 0.6667, 0.1037], ["Ga", 0.8333, 0.1667, 0.1037], ["N", 0.1667, 0.6667, 0.1164], ["N", 0.3333, 1.0, 0.1164], ["N", 0.1667, 0.1667, 0.1164], ["N", 0.3333, 0.5, 0.1164], ["N", 0.5, 0.8333, 0.1164], ["N", 0.5, 0.3333, 0.1164], ["N", 0.6667, 0.6667, 0.1164], ["N", 0.8333, 1.0, 0.1164], ["N", 0.6667, 0.1667, 0.1164], ["N", 0.8333, 0.5, 0.1164], ["N", 0.0, 0.8333, 0.1164], ["N", 1.0, 0.3333, 0.1164], ["Ga", 0.1667, 0.6667, 0.1555], ["Ga", 0.3333, 1.0, 0.1555], ["Ga", 0.1667, 0.1667, 0.1555], ["Ga", 0.3333, 0.5, 0.1555], ["Ga", 0.5, 0.8333, 0.1555], ["Ga", 0.5, 0.3333, 0.1555], ["Ga", 0.6667, 0.6667, 0.1555], ["Ga", 0.8333, 1.0, 0.1555], ["Ga", 0.6667, 0.1667, 0.1555], ["Ga", 0.8333, 0.5, 0.1555], ["Ga", 0.0, 0.8333, 0.1555], ["Ga", 1.0, 0.3333, 0.1555], ["N", 0.0, 0.5, 0.1683], ["N", 0.1667, 0.8333, 0.1683], ["N", 0.0, 0.0, 0.1683], ["N", 0.1667, 0.3333, 0.1683], ["N", 0.3333, 0.6667, 0.1683], ["N", 0.3333, 0.1667, 0.1683], ["N", 0.5, 0.5, 0.1683], ["N", 0.6667, 0.8333, 0.1683], ["N", 0.5, 0.0, 0.1683], ["N", 0.6667, 0.3333, 0.1683], ["N", 0.8333, 0.6667, 0.1683], ["N", 0.8333, 0.1667, 0.1683], ["Ga", 0.0, 0.5, 0.2073], ["Ga", 0.1667, 0.8333, 0.2073], ["Ga", 0.0, 0.0, 0.2073], ["Ga", 0.1667, 0.3333, 0.2073], ["Ga", 0.3333, 0.6667, 0.2073], ["Ga", 0.3333, 0.1667, 0.2073], ["Ga", 0.5, 0.5, 0.2073], ["Ga", 0.6667, 0.8333, 0.2073], ["Ga", 0.5, 0.0, 0.2073], ["Ga", 0.6667, 0.3333, 0.2073], ["Ga", 0.8333, 0.6667, 0.2073], ["Ga", 0.8333, 0.1667, 0.2073], ["N", 0.1667, 0.6667, 0.2201], ["N", 0.3333, 1.0, 0.2201], ["N", 0.1667, 0.1667, 0.2201], ["N", 0.3333, 0.5, 0.2201], ["N", 0.5, 0.8333, 0.2201], ["N", 0.5, 0.3333, 0.2201], ["N", 0.6667, 0.6667, 0.2201], ["N", 0.8333, 1.0, 0.2201], ["N", 0.6667, 0.1667, 0.2201], ["N", 0.8333, 0.5, 0.2201], ["N", 0.0, 0.8333, 0.2201], ["N", 1.0, 0.3333, 0.2201], ["H", 0.3333, 1.0, 0.2405], ["H", 0.1667, 0.1667, 0.2405], ["H", 0.3333, 0.5, 0.2405], ["H", 0.5, 0.8333, 0.2405], ["H", 0.6667, 0.6667, 0.2405], ["H", 0.6667, 0.1667, 0.2405], ["H", 0.8333, 0.5, 0.2405], ["H", 0.0, 0.8333, 0.2405], ["H", 1.0, 0.3333, 0.2405], ["Si", 0.0769, 0.3883, 0.9453], ["Si", 0.5294, 0.7543, 0.7528], ["O", 0.3885, 0.85, 0.6826], ["O", 0.4912, 0.3444, 0.6384], ["O", 0.343, 0.3208, 0.8625], ["O", 0.1582, 0.6681, 0.6431], ["O", 0.2931, 0.7788, 0.9172], ["O", 0.9851, 0.2226, 0.6988], ["O", 0.4726, 0.1506, 0.917], ["O", 0.3104, 0.2042, 0.7846], ["Sn", 0.6071, 0.6767, 0.8144], ["Sn", 0.6543, 0.7632, 0.929], ["O", 0.2844, 0.8381, 0.8401], ["Sn", 0.231, 0.146, 0.8911], ["O", 0.274, 0.8011, 0.7367], ["O", 0.5373, 0.9038, 0.746], ["Sn", 0.8207, 0.4684, 0.9407], ["O", 0.9828, 0.4514, 0.9612], ["O", 0.0581, 0.3756, 0.6496], ["O", 0.629, 0.4159, 0.9143], ["O", 0.3221, 0.1805, 0.5955], ["Si", 0.974, 0.623, 0.7612], ["O", 0.3145, 0.2943, 0.9177], ["O", 0.7893, 0.6682, 0.8127], ["O", 0.7317, 0.0141, 0.6887], ["O", 0.547, 0.1522, 0.6974], ["O", 0.1938, 0.5558, 0.7068], ["Sn", 0.6682, 0.0205, 0.6145], ["O", 0.0296, 0.7191, 0.7881], ["O", 0.5091, 0.5091, 0.962], ["O", 0.3399, 0.6793, 0.9643], ["Sn", 0.6683, 0.5112, 0.6197], ["O", 0.831, 0.164, 0.5965], ["O", 0.9047, 0.9955, 0.7257], ["O", 0.5311, 0.4727, 0.8103], ["O", 0.8699, 0.7078, 0.6844], ["O", 0.3433, 0.6484, 0.5998], ["Si", 0.9548, 0.7937, 0.8031], ["O", 0.6585, 0.656, 0.6411], ["O", 0.6484, 0.7298, 0.7388], ["O", 0.0532, 0.8721, 0.8281], ["O", 0.6524, 0.3524, 0.9641], ["Sn", 0.8617, 0.0694, 0.9416], ["O", 0.0397, 0.8343, 0.644], ["O", 0.7384, 0.3522, 0.8291], ["O", 0.9146, 0.8821, 0.7824], ["O", 0.5624, 0.8704, 0.6413], ["Sn", 0.4572, 0.8843, 0.8221], ["O", 0.4733, 0.9767, 0.9621], ["O", 0.147, 0.5136, 0.8688], ["Si", 0.8887, 0.0534, 0.6966], ["O", 0.1809, 0.5216, 0.9248], ["O", 0.8396, 0.6419, 0.5963], ["O", 0.5302, 0.5364, 0.5956], ["Sn", 0.9899, 0.8164, 0.9388], ["O", 0.8126, 0.7425, 0.9179], ["O", 0.3593, 0.3311, 0.6826], ["O", 0.637, 0.1433, 0.6416], ["O", 0.8314, 0.5333, 0.644], ["Sn", 0.6948, 0.4334, 0.799], ["Si", 0.6244, 0.2673, 0.9041], ["Si", 0.3552, 0.3536, 0.6512], ["O", 0.434, 0.2989, 0.7372], ["O", 0.652, 0.8459, 0.5951], ["Si", 0.2284, 0.6364, 0.7352], ["O", 0.3546, 0.4985, 0.6414], ["O", 0.8665, 0.6462, 0.9638], ["O", 0.5757, 0.2728, 0.7773], ["Sn", 0.1754, 0.3555, 0.8614], ["O", 0.1704, 0.3649, 0.9663], ["O", 0.4592, 0.6664, 0.9177], ["Sn", 0.5678, 0.0163, 0.675], ["O", 0.6919, 0.8517, 0.9641], ["O", 0.6045, 0.069, 0.833], ["O", 0.9779, 0.9829, 0.9594], ["O", 0.808, 0.1609, 0.9674], ["O", 0.0735, 0.747, 0.871], ["O", 0.3785, 0.8706, 0.7869], ["O", 0.2154, 0.2203, 0.6386], ["Sn", 0.481, 0.1666, 0.6199], ["Si", 0.1656, 0.8726, 0.8504], ["O", 0.0728, 0.1727, 0.8791], ["O", 0.3544, 0.0395, 0.6465], ["Sn", 0.4955, 0.2939, 0.7013], ["Si", 0.3994, 0.9153, 0.7556], ["Sn", 0.2387, 0.8566, 0.6632], ["O", 0.637, 0.3339, 0.5982], ["O", 0.1573, 0.8228, 0.5962], ["Si", 0.4245, 0.2077, 0.7636], ["O", 0.6146, 0.2323, 0.8731], ["O", 0.3503, 0.1606, 0.9637], ["Si", 0.3311, 0.6683, 0.9332], ["O", 0.3661, 0.6323, 0.7473], ["O", 0.1807, 0.332, 0.5963], ["Sn", 0.3459, 0.2851, 0.8214], ["O", 0.9404, 0.7116, 0.739], ["O", 0.5256, 0.7593, 0.8374], ["O", 0.5658, 0.7613, 0.7846], ["O", 0.2019, 0.3452, 0.8224], ["Sn", 0.0367, 0.4096, 0.6869], ["O", 0.1353, 0.903, 0.6899], ["O", 0.9804, 0.6276, 0.9199], ["O", 0.7739, 0.303, 0.9166], ["Sn", 0.4702, 0.339, 0.9424], ["Sn", 0.853, 0.826, 0.7447], ["Sn", 0.5235, 0.688, 0.6219], ["Si", 0.8183, 0.5446, 0.6776], ["Sn", 0.011, 0.6775, 0.6186], ["O", 0.0441, 0.0519, 0.5967], ["Sn", 0.3327, 0.9895, 0.9413], ["O", 0.4634, 0.2015, 0.8292], ["O", 0.6603, 0.4588, 0.6875], ["O", 0.0799, 0.5686, 0.7519], ["Sn", 0.1233, 0.637, 0.8943], ["O", 0.943, 0.9764, 0.6752], ["O", 0.9965, 0.2556, 0.9263], ["Si", 0.6024, 0.2111, 0.8412], ["O", 0.7395, 0.9539, 0.9132], ["O", 0.5062, 0.0288, 0.5953], ["O", 0.0304, 0.515, 0.5986], ["O", 0.8274, 0.4905, 0.7699], ["Si", 0.9908, 0.8598, 0.6738], ["O", 0.1568, 0.8494, 0.9627], ["O", 0.2397, 0.0274, 0.8629], ["O", 0.9126, 0.4863, 0.6908], ["Si", 0.1812, 0.1875, 0.6073], ["O", 0.1682, 0.9717, 0.9177], ["O", 0.3944, 0.0566, 0.7522], ["Sn", 0.1789, 0.5024, 0.6223]]}, "definitions": "The barrier for holes is the channel's valence edge less the insulator's, and that for electrons is the insulator's conduction edge less the channel's. By our own rule, the glass's valence edge passes over one filled level for every 20 anions, which in oxides usually puts it 0.2 to 0.7 eV under the highest, and with nitrogen can put it further. Its conduction edge passes over up to as many empty levels that are spread over fewer than ten atoms.", "run_times": ["r²SCAN and HSE06 on the channel's crystal (4 atoms): 11 s on 16 vCPUs (Intel Xeon).", "melt, quench and vibrations of the glass with PET-MAD, 6 runs (111 atoms): 2,092 to 2,720 s each on 4 vCPUs (AMD EPYC).", "r²SCAN relaxation of the glass in the DFT code, 6 runs (111 atoms): 182 to 500 s each on 16 vCPUs (AMD EPYC, Intel Xeon).", "levels of the glass in the DFT code, once with HSE06 and twice with dielectric-dependent PBE0, 6 runs (111 atoms): 338 to 710 s each on 16 vCPUs (AMD EPYC, Intel Xeon).", "melt and quench of the insulator on the channel with PET-MAD, 10 runs (297 atoms): 666 to 2,923 s each on 16 vCPUs (AMD EPYC, Intel Xeon).", "r²SCAN relaxation of the stack in the DFT code, 10 runs (387 atoms): 395 to 970 s each on 16 vCPUs (AMD EPYC, Intel Xeon)."]}